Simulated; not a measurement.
{"formula": "GdFeO3", "space_group": "Pnma", "property": "electronic permittivity and Born charges", "method": {"name": "HSE06 perturbation theory, with the ions held, on the structure from r²SCAN+U (U = 2.5 eV on Fe), in its magnetic order and averaged over that order's domains", "program": "dft", "known_error": "In our tests of HSE06 on 15 magnetic insulators, beside four in which it gave no value or didn't finish, the electronic permittivity was typically 6% from the measured one, and no crystal's mean error was much over 10%, except in two compounds of Eu, whose values were 20 and 51% too high."}, "notes": ["The indices and the reflectance, at normal incidence, hold well below the gap and above the vibrations, and the polarisability is by Clausius and Mossotti's relation. A single permittivity is a mean over directions, and the single index and the reflectance follow from the mean electronic permittivity. The principal indices are listed lowest first, and the birefringence is their spread.", "Tensors have x along a and y in the plane of a and b, and a Born tensor is that of the atom at its site's listed position, with a row for each direction of the field. An element's sites are numbered in the structure's order.", "The structure's stability wasn't tested in HSE06.", "The remaining notes are on the crystal's structure and ground state.", "In our tests on oxides, the gap in r²SCAN with a U missed measured ones by 0.5 eV on average, and was about as often too wide as too narrow.", "r²SCAN+U can choose the wrong magnetic order, or give one to a crystal that really has none."], "caution": "The crystal's structure or ground state is in some doubt; see the notes after the results.", "structure": {"cell": {"a": 5.619, "b": 7.684, "c": 5.347}, "sites": [["Gd", "4c", 0.0638, 0.25, 0.4831], ["Fe", "4a", 0, 0, 0], ["O", "4c", 0.4653, 0.25, 0.6039], ["O", "8d", 0.1987, 0.554, 0.6967]], "relaxed_in": "r²SCAN+U (U = 2.5 eV on Fe)", "starting_structure": "a measured one from the Crystallography Open Database"}, "values": {"electronic_permittivity": 5.12, "refractive_index": 2.26, "principal_refractive_indices": [2.241, 2.266, 2.282], "birefringence": 0.041, "reflectance_below_the_gap": 0.15, "electronic_polarisability_Å3_per_formula_unit": 7.97, "electronic_permittivity_tensor": [[5.21, 0, 0], [0, 5.02, 0], [0, 0, 5.13]], "born_charges_e": [{"site": "Gd", "mean": 3.94, "tensor": [[4.01, 0, 0.17], [0, 3.73, 0], [0.27, 0, 4.08]]}, {"site": "Fe", "mean": 4.04, "tensor": [[4.11, -0.13, -0.02], [-0.12, 4.02, -0.09], [0.22, 0.24, 3.98]]}, {"site": "O1", "mean": -2.67, "tensor": [[-2.17, 0, -0.39], [0, -3.26, 0], [-0.3, 0, -2.58]]}, {"site": "O2", "mean": -2.65, "tensor": [[-2.98, 0.16, 0.48], [0.18, -2.24, -0.04], [0.47, -0.08, -2.74]]}]}, "ground_state": {"method": "r²SCAN+U", "program": "dft", "energy_above_hull_meV_per_atom": 0, "magnetic_order": "antiferromagnetic", "kind_of_order_is_decided_in_this_method": false}, "notes_on_the_results": {"notes": ["The remaining notes are on the crystal's structure and ground state.", "Learned potentials relaxed some other structures of this formula and put them higher, and DFT didn't calculate them, so one may still be lower.", "The magnetic order is undecided, since the lowest states are too close to rank with confidence."]}, "run_times": {"this_property": ["HSE06 single point (20 atoms, 24 k-points, spin-polarised): 91 s on 16 vCPUs (Intel Xeon).", "HSE06 DFPT permittivity and Born charges with their ground state (20 atoms, 24 k-points, further k-points of its own for the field's response, spin-polarised): 6.1 min on 32 vCPUs (Intel Xeon).", "Together these used 3.7 vCPU-hours."]}}